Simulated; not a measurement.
{"formula": "Cu2Ga2TeS3", "space_group": "C2", "property": "electronic permittivity and Born charges", "method": {"name": "HSE06 perturbation theory, with the ions held, on the structure from r²SCAN", "program": "dft", "known_error": "In our tests of HSE06 on 19 crystals without moments, the electronic permittivity was typically 2% from the measured one, and at worst 35% too low."}, "notes": ["Those differ slightly, which adds to the error of any difference between the runs, and can by itself fail a check.", "The indices and the reflectance, at normal incidence, hold well below the gap and above the vibrations, and the polarisability is by Clausius and Mossotti's relation. A single permittivity is a mean over directions, and the single index and the reflectance follow from the mean electronic permittivity. The principal indices are listed lowest first, and the birefringence is their spread.", "Tensors have x along a and y in the plane of a and b, and a Born tensor is that of the atom at its site's listed position, with a row for each direction of the field. An element's sites are numbered in the structure's order.", "The structure's stability wasn't tested in HSE06.", "The values leave out spin–orbit coupling.", "The remaining notes are on the crystal's structure and ground state.", "r²SCAN puts Cu's and Ag's filled d levels too high, so such a compound's gap is typically 0.6 to 1.1 eV too narrow, and can close."], "caution": "Some of these results are doubtful; see the notes after them.", "structure": {"cell": {"a": 12.141, "b": 5.484, "c": 5.513, "beta": 116.31}, "sites": [["Cu", "4c", 0.1382, 0, 0.8629], ["Ga", "4c", 0.1301, 0.5417, 0.3961], ["Te", "2a", 0, 0.2593, 0], ["S", "2b", 0, 0.78, 0.5], ["S", "4c", 0.25, 0.2769, 0.746]], "relaxed_in": "r²SCAN", "starting_structure": "a calculated one from the Open Quantum Materials Database"}, "values": {"electronic_permittivity": 7.29, "refractive_index": 2.7, "principal_refractive_indices": [2.692, 2.696, 2.711], "birefringence": 0.019, "reflectance_below_the_gap": 0.211, "electronic_polarisability_Å3_per_formula_unit": 26.6, "electronic_permittivity_tensor": [[7.31, 0, 0.05], [0, 7.27, 0], [0.05, 0, 7.29]], "born_charges_e": [{"site": "Cu", "mean": 0.78, "tensor": [[0.76, -0.08, -0.04], [0.03, 0.81, -0.08], [0.02, 0.02, 0.78]]}, {"site": "Ga", "mean": 2.76, "tensor": [[2.84, -0.09, 0.13], [0.11, 2.7, -0.21], [0.06, 0.23, 2.73]]}, {"site": "Te", "mean": -1.15, "tensor": [[-0.89, 0, -0.22], [0, -0.95, 0], [-0.31, 0, -1.63]]}, {"site": "S1", "mean": -2.01, "tensor": [[-2.74, 0, 0.34], [0, -1.76, 0], [0.55, 0, -1.53]]}, {"site": "S2", "mean": -1.95, "tensor": [[-1.78, 0.59, -0.15], [0.61, -2.15, 0.23], [-0.2, 0.36, -1.93]]}]}, "ground_state": {"method": "r²SCAN", "program": "dft", "energy_above_hull_meV_per_atom": 42, "magnetic_order": "none"}, "notes_on_the_results": {"notes": ["The field's k-mesh was a little too coarse. So HSE06's response is corrected by two thirds of the change that r²SCAN shows from that mesh to a converged one, since HSE06's electronic permittivity changed by about that share in our tests. Uncorrected, the mean electronic permittivity is 7.23.", "Where the gap without exact exchange is narrow or closed, as it is here, HSE06's electronic permittivity can be far off."]}, "run_times": {"this_property": ["HSE06 single point (8 atoms, 48 k-points): 24 s on 16 vCPUs (AMD EPYC).", "HSE06 DFPT permittivity and Born charges with their ground state (8 atoms, 48 k-points): 13 min on 16 vCPUs (AMD EPYC).", "HSE06 DFPT permittivity and Born charges with their ground state (8 atoms, 240 k-points): 33 min on 32 vCPUs (AMD EPYC).", "r²SCAN DFPT permittivity and Born charges with their ground state, 2 runs (8 atoms): 68 s (48 k-points) and 4.2 min (240 k-points) on 16 vCPUs (AMD EPYC).", "r²SCAN DFPT permittivity and Born charges with their ground state (8 atoms, 128 k-points, 432-point k-mesh for the density and further k-points of its own for the field's response): 2.0 min on 16 vCPUs (AMD EPYC).", "Together these used 23 vCPU-hours."]}}